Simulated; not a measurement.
{"formula": "C10H19N2O4P", "space_group": "P2_1", "property": "relaxed structure and formation energy", "method": {"name": "r²SCAN+rVV10", "program": "dft", "known_error": "On molecular and organic crystals with hydrogen in our tests, none with a Hubbard U, it put 14 formation energies 0.1 eV per atom below their measured enthalpies, and made volumes 5% too small, on average. Its competing phases and elements may have used any of our builds. Put on one zero, their energies agreed within 0.13 meV per atom in nine of ten, but about one magnetic run in fifty ended in another state."}, "notes": ["The hull is built from a list of measured and predicted phases of these elements, in the same method. Most of those were relaxed by a learned potential and then loosely by DFT, which in a few left the potential's cell as it was.", "The formation energy leaves out zero-point energy, which matters with so much hydrogen, and in our tests those of compounds rich in N–H bonds lay 0.06 to 0.19 eV per atom below their measured enthalpies.", "The cohesive energy is relative to free atoms, and not to free molecules.", "An organic compound can lie far above the hull and still keep, since its bonds change only over high barriers.", "The groups are judged by their atoms' distances, and leave out bonds to metals.", "A label such as C1 counts that element's sites, in the structure's order.", "The formation energy is relative to graphite, H₂ molecules, black P (measured enthalpies usually start from red P or else from white P, which lies higher), O₂ molecules and N₂ molecules.", "Our list of phases has no other structure of this formula, so none was compared.", "In a crystal of molecules, the gap in r²SCAN+rVV10 was typically 35 to 45% narrower than by G₀W₀ in our tests."], "values": {"formation_energy_eV_per_atom": -0.404, "energy_above_hull_meV_per_atom": 173, "cohesive_energy_eV_per_atom": 4.46, "band_gap_eV": 5.17, "gap_is_direct": false, "least_direct_gap_eV": 5.22, "density_g_per_cm3": 1.38, "volume_Å3_per_atom": 8.78, "magnetic_order": "none", "covalent_groups_of_non_metals_per_formula_unit": {"C10H19N2O4P": 1}, "dimensions_of_bonding": 0, "is_polar": true, "nearest_neighbours_Å": {"H–N": 1.02, "C–H": 1.09, "C–O": 1.22, "H–P": 1.39}, "neighbours": {"C1, C5, C6 and C10": "3 H at 1.09 Å and 1 C at 1.52 Å", "C2 and C7": "1 H at 1.10 Å and 3 C at 1.52 to 1.54 Å", "C3 and C9": "1 H at 1.10 Å, 1 N at 1.45 Å and 2 C at 1.51 to 1.54 Å", "C4 and C8": "2 O at 1.22 to 1.32 Å (123° apart) and 1 C at 1.51 Å", "H1, H2, H3, H4, H5, H7, H8, H10, H11, H12, H13, H14, H15, H17, H18 and H19": "1 C at 1.09 to 1.10 Å", "H6 and H16": "1 N at 1.02 Å, facing 1 O at 1.89 to 1.90 Å (N–H···O 164°)", "H9": "1 P at 1.39 Å", "P": "1 H at 1.39 Å, 2 N at 1.64 Å and 2 O at 1.76 Å", "O1 and O4": "1 C at 1.22 Å", "O2 and O3": "1 C at 1.32 Å and 1 P at 1.76 Å (C–O–P 115°)", "N1 and N2": "1 H at 1.02 Å, 1 C at 1.45 Å and 1 P at 1.64 Å (C–N–P 118°)"}, "lowest_mixture_of_other_formulas": [{"formula": "(NH4)2HPO4", "space_group": "P2_1/c", "share_of_atoms": 0.444, "formation_energy_eV_per_atom": -1.097, "structure_is_from": "the Materials Project"}, {"formula": "CH4", "space_group": "I-43m", "share_of_atoms": 0.347, "formation_energy_eV_per_atom": -0.258, "structure_is_from": "the Materials Project"}, {"formula": "C", "share_of_atoms": 0.208}], "energy_above_that_mixture_meV_per_atom": 173}, "structure": {"cell": {"a": 10.233, "b": 5.968, "c": 10.627, "beta": 103.05}, "sites": [["C", "2a", 0.0003, 0, 0.3547], ["C", "2a", 0.044, 0.2244, 0.31], ["C", "2a", 0.0526, 0.2119, 0.1673], ["C", "2a", 0.0942, 0.4357, 0.1227], ["C", "2a", 0.1766, 0.2994, 0.3957], ["C", "2a", 0.324, 0.7939, 0.6506], ["C", "2a", 0.3915, 0.5702, 0.6931], ["C", "2a", 0.4636, 0.8615, 0.1218], ["C", "2a", 0.4733, 0.5848, 0.8335], ["C", "2a", 0.4772, 0.4921, 0.6017], ["H", "2a", 0.0124, 0.5138, 0.5463], ["H", "2a", 0.033, 0.8504, 0.6866], ["H", "2a", 0.0474, 0.6726, 0.8918], ["H", "2a", 0.0941, 0.4426, 0.707], ["H", "2a", 0.0756, 0.8708, 0.3528], ["H", "2a", 0.1299, 0.8891, 0.1408], ["H", "2a", 0.1723, 0.298, 0.4973], ["H", "2a", 0.2037, 0.4687, 0.3715], ["H", "2a", 0.2366, 0.1514, 0.9359], ["H", "2a", 0.2563, 0.1853, 0.3843], ["H", "2a", 0.2561, 0.7787, 0.5555], ["H", "2a", 0.2666, 0.8542, 0.7189], ["H", "2a", 0.3144, 0.4437, 0.6951], ["H", "2a", 0.3984, 0.9223, 0.6439], ["H", "2a", 0.4042, 0.6257, 0.8957], ["H", "2a", 0.4367, 0.4071, 0.1439], ["H", "2a", 0.4172, 0.4792, 0.5032], ["H", "2a", 0.4427, 0.1121, 0.3987], ["H", "2a", 0.4776, 0.8281, 0.3711], ["P", "2a", 0.267, 0.1491, 0.0705], ["O", "2a", 0.0385, 0.6125, 0.1337], ["O", "2a", 0.2003, 0.4202, 0.0722], ["O", "2a", 0.3339, 0.8781, 0.0708], ["O", "2a", 0.4761, 0.1843, 0.8676], ["N", "2a", 0.1522, 0.0556, 0.143], ["N", "2a", 0.4153, 0.2406, 0.1466]], "relaxed_in": "r²SCAN+rVV10", "before_relaxation": {"source": "a measured one from the Crystallography Open Database", "space_group": "P2_1", "cell": {"a": 10.393, "b": 6.036, "c": 11.211, "beta": 103.41}, "sites": [["C", "2a", 0.0018, 0, 0.3424], ["C", "2a", 0.0455, 0.2197, 0.3008], ["C", "2a", 0.0573, 0.208, 0.1665], ["C", "2a", 0.0972, 0.428, 0.1227], ["C", "2a", 0.1732, 0.2994, 0.3856], ["C", "2a", 0.3296, 0.7993, 0.6586], ["C", "2a", 0.3948, 0.5794, 0.7001], ["C", "2a", 0.4647, 0.8708, 0.1225], ["C", "2a", 0.4743, 0.5913, 0.8342], ["C", "2a", 0.4801, 0.5002, 0.6152], ["H", "2a", 0.023, 0.5191, 0.5809], ["H", "2a", 0.0233, 0.8286, 0.6952], ["H", "2a", 0.0284, 0.6643, 0.8853], ["H", "2a", 0.0726, 0.4457, 0.718], ["H", "2a", 0.0732, 0.8956, 0.3526], ["H", "2a", 0.1597, 0.9225, 0.1682], ["H", "2a", 0.161, 0.3112, 0.4677], ["H", "2a", 0.1963, 0.4419, 0.3588], ["H", "2a", 0.239, 0.1514, 0.959], ["H", "2a", 0.2427, 0.1957, 0.384], ["H", "2a", 0.2725, 0.7831, 0.5784], ["H", "2a", 0.2785, 0.8464, 0.7152], ["H", "2a", 0.3242, 0.47, 0.6963], ["H", "2a", 0.3963, 0.9079, 0.6559], ["H", "2a", 0.4148, 0.6352, 0.8863], ["H", "2a", 0.4242, 0.3785, 0.1688], ["H", "2a", 0.4325, 0.5182, 0.5315], ["H", "2a", 0.4399, 0.0858, 0.3704], ["H", "2a", 0.4985, 0.8466, 0.3691], ["P", "2a", 0.2685, 0.1497, 0.075], ["O", "2a", 0.041, 0.604, 0.1304], ["O", "2a", 0.2021, 0.4149, 0.0758], ["O", "2a", 0.3358, 0.8843, 0.0752], ["O", "2a", 0.4756, 0.1951, 0.8703], ["N", "2a", 0.1581, 0.0582, 0.1447], ["N", "2a", 0.4139, 0.243, 0.1449]]}}, "measured": ["Measured at 291 K: a = 10.393 Å, b = 6.036 Å, c = 11.211 Å and β = 103.41° (Acta Crystallographica E, 2006; COD 2210577). The relaxed volume is 7.6% smaller. In the measured cell, the relaxed fractional coordinates put every atom but H within 0.16 Å of its measured place, and every H within 0.43 Å. A measured place of H is often rough, above all where it was found with X-rays, which hardly see H and put it too near the atom that it is bonded to."], "notes_on_the_results": {"notes": ["DFT reaches this structure both by itself and after a learned potential has taken the relaxation's first steps. No distortion of lower symmetry was looked for, except any that an order of spins or orbitals brings, so the crystal may be unstable against one.", "Its volume ends 8% smaller than in the measured structure from which it began. The calculation leaves out thermal and zero-point expansion.", "The strongest bonds, judged by their lengths, form separate C₁₀H₁₉PO₄N₂ groups, and the shortest contact between those is H–O at 1.89 Å. Between atoms other than H it is O–N at 2.88 Å.", "No moments survive from a start with parallel spins.", "The band gap is indirect, from a point near k = (0, 0.46, 0.08) to Γ. The least direct gap lies at Γ. Here k is in the reciprocal axes of the conventional cell."]}, "run_times": {"relaxation_and_ground_state": ["The learned potential PET-MAD, first guess at the structure, which DFT may not use (72 atoms): 56 s on 4 vCPUs (AMD EPYC).", "r²SCAN+rVV10 single point, 2 runs (72 atoms, 18 k-points, spin-polarised): 23 to 25 s each on 16 vCPUs (AMD EPYC).", "r²SCAN+rVV10 relaxation, 4 runs (72 atoms): from 18 s (12 k-points, 4 steps) to 31 s (72 k-points, 2 steps) on 16 vCPUs (AMD EPYC), summing to 1.8 min.", "r²SCAN+rVV10 single point with band energies, 3 runs (72 atoms, 18 k-points): from 16 s (bands at 8 k-points) to 79 s (bands at 46 k-points) on 16 vCPUs (AMD EPYC), summing to 2.0 min.", "Together these used 77 vCPU-minutes."]}}